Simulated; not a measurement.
{"formula": "Sc2Rh3Pd3", "space_group": "Pmmm", "property": "magnetic ground state among collinear orders", "method": {"name": "r²SCAN", "program": "dft", "known_error": "On metals with no moment on V to Ni or in an f shell in our tests, it told rightly whether a magnet has a net moment or is an antiferromagnet in 4 of 7, gave moments to 7 of 18 that have no magnetic order, and made weak magnets' moments several times too large. Its competing phases and elements may have used any of our builds. Put on one zero, their energies agreed within 0.13 meV per atom in nine of ten, but about one magnetic run in fifty ended in another state."}, "notes": ["The moments are spins alone, and a site's is that within a sphere whose radius is about 0.4 of its atom's shortest bond.", "A label such as Rh1 counts that element's sites, in the structure's order."], "caution": "Some of these results are doubtful; see the notes after them.", "values": {"magnetic_order": "antiferromagnetic", "kind_of_order_is_decided_in_this_method": true, "net_moment_μB_per_formula_unit": 0.0, "site_moments_μB": {"Rh1": [0.3, -0.3], "Rh3": [0.38, -0.38], "Pd2": [0.1, -0.1]}, "list_of_orders": [{"order": "the ground state's order (spins opposed in all of the Rh1–Rh1 pairs at 7.79 Å)", "energy_meV_per_magnetic_atom": -4.9}, {"order": "parallel spins (0.2 μB on Rh)", "energy_meV_per_magnetic_atom": -1.4}, {"order": "no moments", "energy_meV_per_magnetic_atom": 0}]}, "structure": {"cell": {"a": 3.929, "b": 3.971, "c": 7.811}, "sites": [["Sc", "2q", 0, 0, 0.247], ["Rh", "1b", 0.5, 0, 0], ["Rh", "1d", 0.5, 0, 0.5], ["Rh", "1e", 0, 0.5, 0], ["Pd", "1g", 0, 0.5, 0.5], ["Pd", "2t", 0.5, 0.5, 0.2488]], "relaxed_in": "r²SCAN", "starting_structure": "a calculated one from the Alexandria database"}, "ground_state": {"method": "r²SCAN", "program": "dft", "energy_above_hull_meV_per_atom": 66}, "notes_on_the_results": {"notes": ["By their coarse meshes of k-points, the list's energies can be several meV off.", "Spins are parallel out to 6.27 Å, and opposed in all of the Rh1–Rh1 pairs at 7.81 Å and in all of the Rh3–Rh3 pairs at 7.81 Å. The spins form alternating (001) layers, 7.8 Å apart. DFT often gives a metal weak moments that the real one lacks, so this one's may not be real.", "This is the lowest state found from 14 collinear starts. The list's distances and energies, per magnetic atom, are from rougher runs with fewer k-points, on the structure relaxed from parallel spins. With the full k-points, and relaxed only where that promised a gain, this state lies 5.6 meV per magnetic atom below parallel spins. The atoms that count as magnetic here are 2/3 of the Rh.", "The ground state leaves out spin–orbit coupling, which is strong on Rh, and can change or remove the moments, and with them the order and any gap."]}}